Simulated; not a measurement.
{"formula": "Ru3Ga2Al", "space_group": "Cmmm", "property": "Mössbauer parameters", "of": {"nucleus": "99Ru"}, "method": {"name": "r²SCAN", "program": "dft", "known_error": "In our tests its isomer shifts missed 11 measured ones by 0.06 mm/s on average, of a range of 1.9."}, "notes": ["The parameters are for atoms at rest. Velocities are for the γ ray of 89.4 keV. The coupling is eQVzz, for the excited level's tabulated quadrupole moment Q of +231 mb (Stone, IAEA, INDC(NDS)-0833, 2021). A site's number counts its element's sites in the structure's order.", "The isomer shift is against Ru metal, from the density at the nucleus by a straight line that is fitted to the measured shifts of 11 sites. Four of those are complex ions, which we calculated in salts of our own choice. We haven't compared this nucleus's calculated couplings with measured ones."], "structure": {"cell": {"a": 4.23, "b": 12.703, "c": 2.992}, "sites": [["Ru", "2a", 0, 0, 0], ["Ru", "4i", 0, 0.3321, 0], ["Ga", "4j", 0, 0.1646, 0.5], ["Al", "2c", 0.5, 0, 0.5]], "relaxed_in": "r²SCAN", "starting_structure": "a calculated one from the Alexandria database"}, "values": {"sites": {"Ru1": {"isomer_shift_mm_per_s": -0.49, "quadrupole_coupling_mm_per_s": 0.07, "Vzz_1e21_V_per_m2": 0.87, "asymmetry": 0.52, "Vzz_axis": "along b"}, "Ru2": {"isomer_shift_mm_per_s": -0.53, "quadrupole_coupling_mm_per_s": -0.05, "Vzz_1e21_V_per_m2": -0.63, "asymmetry": 0.14, "Vzz_axis": "along b"}}, "mean_isomer_shift_mm_per_s": -0.52}, "ground_state": {"method": "r²SCAN", "program": "dft", "energy_above_hull_meV_per_atom": 0, "magnetic_order": "none"}, "notes_on_the_results": {"notes": ["At Ru2, a coarser mesh of k-points changes the quadrupole coupling by 0.01 mm/s.", "By Löwdin's projections, Ru1's d orbitals hold 7.57 electrons, and dxy + dx²−y² − (dxz + dyz)/2 − dz² is +0.05, with z along the axis of Vzz; Ru2's d orbitals hold 7.53 electrons, and dxy + dx²−y² − (dxz + dyz)/2 − dz² is −0.03, with z along the axis of Vzz. These counts move charge from anions to cations, so they compare only between sites with like neighbours, and to about 0.03 electron. A positive imbalance makes Vzz more positive, but uneven p orbitals, which aren't counted, often outweigh it."]}, "run_times": {"this_property": ["r²SCAN single point with electric field gradients (6 atoms, 5,100 k-points): 16 s on 16 vCPUs (AMD EPYC).", "r²SCAN single point with electric field gradients (6 atoms, 2,304 k-points): 25 s on 4 vCPUs (AMD EPYC).", "r²SCAN single point (6 atoms, 1,080 k-points): 19 s on 4 vCPUs (AMD EPYC).", "Together these used 7.2 vCPU-minutes."]}}